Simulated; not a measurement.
{"formula": "ZnSiAsP", "space_group": "Cc", "property": "dielectric response", "method": {"name": "r²SCAN perturbation theory, at 0 K", "program": "dft", "known_error": "In our tests against measurements, in r²SCAN, electronic permittivities of main-group and closed-shell compounds were typically 4% too high (65 crystals), and static ones under 20 were 4% off (85, mostly measured at room temperature)."}, "notes": ["In our tests on crystals that have gaps under 1.5 eV and no Pb or Bi, the electronic permittivity was up to 40% off.", "The indices and the reflectance, at normal incidence, hold well below the gap and above the vibrations, and the polarisability is by Clausius and Mossotti's relation. A single permittivity is a mean over directions, and the single index and the reflectance follow from the mean electronic permittivity. The principal indices are listed lowest first, and the birefringence is their spread.", "Tensors have x along a and y in the plane of a and b, and a Born tensor is that of the atom at its site's listed position, with a row for each direction of the field.", "The listed frequencies are harmonic, at Γ and transverse, with each degenerate set given once. Stability away from Γ wasn't calculated.", "The static permittivity is for a cell that keeps its shape, so it leaves out any part from a piezoelectric strain.", "The remaining notes are on the crystal's structure and ground state.", "The gap in r²SCAN is typically 20 to 30% too narrow, by our tests."], "caution": "Some of these results are doubtful; see the notes after them.", "structure": {"cell": {"a": 7.771, "b": 7.766, "c": 6.576, "beta": 125.75}, "sites": [["Zn", "4a", 0, 0.1338, 0], ["Si", "4a", 0.0137, 0.3803, 0.4998], ["As", "4a", 0.1403, 0.1307, 0.7499], ["P", "4a", 0.1256, 0.3842, 0.2502]], "relaxed_in": "r²SCAN", "starting_structure": "a calculated one from the Open Quantum Materials Database"}, "values": {"static_permittivity": 11.9, "electronic_permittivity": 10.2, "ionic_permittivity": 1.7, "refractive_index": 3.2, "principal_refractive_indices": [3.186, 3.19, 3.212], "birefringence": 0.026, "reflectance_below_the_gap": 0.274, "electronic_polarisability_Å3_per_formula_unit": 14.5, "static_permittivity_tensor": [[11.9, 0, -0.1], [0, 11.9, 0], [-0.1, 0, 11.9]], "electronic_permittivity_tensor": [[10.2, 0, -0.1], [0, 10.2, 0], [-0.1, 0, 10.3]], "born_charges_e": [{"site": "Zn", "mean": 1.71, "tensor": [[1.82, -0.06, 0], [0.04, 1.81, -0.06], [-0.02, -0.06, 1.5]]}, {"site": "Si", "mean": 2.03, "tensor": [[1.96, -0.15, -0.02], [0.14, 1.95, 0.08], [0.03, 0.02, 2.17]]}, {"site": "As", "mean": -1.68, "tensor": [[-1.74, 0.03, -0.09], [0.07, -1.72, 0.03], [-0.04, -0.07, -1.59]]}, {"site": "P", "mean": -2.06, "tensor": [[-2.04, -0.07, 0.12], [-0.05, -2.05, 0.17], [0.03, 0.14, -2.08]]}], "infrared_active_frequencies_cm-1": [93, 94, 125, 130, 155, 166, 212, 215, 223, 238, 281, 288, 301, 329, 332, 390, 400, 431, 443, 460, 477], "permittivity_that_each_adds": [0.0, 0.0, 0.01, 0.01, 0.06, 0.09, 0.08, 0.11, 0.05, 0.17, 0.01, 0.01, 0.0, 0.06, 0.13, 0.2, 0.03, 0.17, 0.03, 0.22, 0.25], "other_optical_frequencies_cm-1": [], "highest_polar_longitudinal_frequency_cm-1": 495}, "ground_state": {"method": "r²SCAN", "program": "dft", "energy_above_hull_meV_per_atom": 4, "magnetic_order": "none"}, "notes_on_the_results": {"notes": ["The k-mesh may be coarse for the vibrations. It wasn't refined further, since a small error in their forces would change the static permittivity by under 4%.", "The least direct gap is only 1.42 eV in r²SCAN, whose gaps are usually too narrow, so the electronic permittivity and the figures that follow from it may be too large. In our tests r²SCAN's ε∞ was 7% above measurement in GaAs, but 29% in Cu₂O, whose band edge has d states.", "Of the 1.70 that the ions add to the mean permittivity, 0.25 comes from the vibration at 477 cm⁻¹ (kinetic energy 51% Si and 49% P), 0.22 from that at 460 cm⁻¹ (60% Si and 38% P) and 0.20 from that at 390 cm⁻¹ (75% Si and 21% As). The lowest vibration that adds 0.1 or more is at 215 cm⁻¹ (49% Zn and 42% As), and adds 0.11. The polar vibrations' mean frequency, weighted by what each adds and taken over inverse squares, is 285 cm⁻¹. That leaves out those under 155 cm⁻¹, which together add only 0.03.", "The lowest optical vibration's kinetic energy is 58% Zn and 32% As, and the highest one's 51% Si and 49% P."]}, "run_times": {"this_property": ["r²SCAN DFPT Γ-point phonons, permittivity and Born charges with their ground state (8 atoms, 128 k-points, 432-point k-mesh for the density and further k-points of its own for the field's response): 75 s on 16 vCPUs (AMD EPYC)."]}}